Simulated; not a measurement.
{"formula": "Cs8Bi2Te", "space_group": "Immm", "property": "band gap", "method": {"name": "HSE06, without phonons or spin–orbit coupling, but for the values that name the coupling", "program": "dft", "known_error": "In our tests on 56 compounds of Tl, Pb or Bi, HSE06 without spin–orbit coupling missed the measured gap by 0.5 eV on average, and was usually too wide."}, "notes": ["HSE06's band edges were sought on its k-mesh, at points where the ground state's bands lie at or near their edges, and where its own levels pointed to a narrower gap. So a place that symmetry doesn't fix is usually taken from those bands, and is only rough.", "The change that spin–orbit coupling makes to the gap is from HSE06 made self-consistent with it.", "In our tests on 16 gaps under 4 eV, HSE06 with the coupling was 0.2 eV narrower than measured on average, and it can be 1 eV narrower in an ionic crystal.", "Coordinates of k are in the reciprocal axes of the conventional cell.", "The remaining notes are on the crystal's structure and ground state.", "The ground state's two gaps alone don't show whether spin–orbit coupling has inverted the bands."], "caution": "Some of these results are doubtful; see the notes after them.", "values": {"band_gap_eV": 0.83, "gap_type": "indirect", "valence_top_at": "near k = (0.39, 0, 1)", "conduction_bottom_at": "Γ", "least_direct_gap_eV": 1.1, "least_direct_gap_at": "Γ", "band_gap_with_spin_orbit_eV": 0.52, "least_direct_gap_with_spin_orbit_eV": 0.76}, "structure": {"cell": {"a": 6.407, "b": 9.148, "c": 19.274}, "sites": [["Cs", "4g", 0, 0.2711, 0], ["Cs", "4i", 0, 0, 0.1797], ["Cs", "8l", 0, 0.2353, 0.3493], ["Bi", "4j", 0.5, 0, 0.319], ["Te", "2b", 0, 0.5, 0.5]], "relaxed_in": "r²SCAN+rVV10", "starting_structure": "a calculated one from the Alexandria database"}, "ground_state": {"method": "r²SCAN+rVV10", "program": "dft", "energy_above_hull_meV_per_atom": 5, "band_gap_eV": 0.61, "band_gap_with_spin_orbit_eV": 0.35, "magnetic_order": "none"}, "notes_on_the_results": {"notes": ["In so narrow a gap the coupling may have inverted the bands, which this calculation doesn't check."]}, "run_times": {"this_property": ["HSE06 single point with band energies (11 atoms, 36 k-points, bands at 4 k-points): 46 s on 32 vCPUs (Intel Xeon).", "HSE06 single point with band energies, 2 runs (11 atoms): 13 s (9 k-points, bands at 6 k-points) and 15 s (16 k-points, bands at 4 k-points) on 16 vCPUs (AMD EPYC).", "HSE06+SOC single point with band energies (11 atoms, 16 k-points, bands at 1 k-point): 2.0 min on 32 vCPUs (Intel Xeon).", "Together these used 98 vCPU-minutes."]}}